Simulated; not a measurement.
{"formula": "HPOF2", "space_group": "Pbca", "property": "electric field gradients and quadrupole couplings", "method": {"name": "r²SCAN+rVV10", "program": "dft", "known_error": "In our tests on 74 crystals, 83 quadrupole couplings of various elements lay typically 10% from the measured ones, and within 25% four times in five, though small ones can be far off."}, "notes": ["The gradients are for atoms at rest. Vzz is the tensor's principal value of largest size. A coupling is the size of eQVzz/h, for the isotope's tabulated quadrupole moment Q (Stone, IAEA, INDC(NDS)-0833, 2021). A site's number counts its element's sites in the structure's order.", "Our tests had no ²H. Where water or a CH₃, NH₃ or NH₄ group turns, a measured coupling is an average, and can be far smaller.", "The remaining notes are on the crystal's structure and ground state.", "In a crystal of molecules, the gap in r²SCAN+rVV10 was typically 35 to 45% narrower than by G₀W₀ in our tests."], "structure": {"cell": {"a": 5.882, "b": 6.232, "c": 14.02}, "sites": [["H", "8c", 0.0764, 0.1529, 0.1837], ["P", "8c", 0.0587, 0.6864, 0.8536], ["O", "8c", 0.2281, 0.5812, 0.7936], ["F", "8c", 0.1108, 0.026, 0.601], ["F", "8c", 0.1582, 0.7155, 0.4461]], "relaxed_in": "r²SCAN+rVV10", "starting_structure": "a calculated one from the Materials Project"}, "values": {"sites": {"H": {"Vzz_1e21_V_per_m2": 1.7, "asymmetry": 0.02, "isotope": "2H", "quadrupole_coupling_size_MHz": 0.117, "highest_NQR_line_MHz": 0.088}, "P": {"Vzz_1e21_V_per_m2": -11.5, "asymmetry": 0.61}, "O": {"Vzz_1e21_V_per_m2": 6.86, "asymmetry": 0.06, "Vzz_axis": "towards a neighbouring P", "isotope": "17O", "quadrupole_coupling_size_MHz": 4.25, "highest_NQR_line_MHz": 1.27}, "F1": {"Vzz_1e21_V_per_m2": 16.5, "asymmetry": 0.05}, "F2": {"Vzz_1e21_V_per_m2": 16.3, "asymmetry": 0.04}}}, "ground_state": {"method": "r²SCAN+rVV10", "program": "dft", "energy_above_hull_meV_per_atom": 26, "magnetic_order": "none"}, "notes_on_the_results": {"notes": ["Among the atoms of O, Vzz lies along 4 different directions.", "By Löwdin's projections, O's p orbital along the axis of Vzz holds 1.58 electrons, and the two across it 1.74 each on average. These counts move charge from anions to cations, so they compare only between sites with like neighbours, and to about 0.03 electron. In our tests an imbalance of under 0.2 electron followed the gradient poorly."]}, "run_times": {"this_property": ["r²SCAN+rVV10 single point with electric field gradients (40 atoms, 80 k-points): 10 s on 16 vCPUs (AMD EPYC).", "r²SCAN+rVV10 single point (40 atoms, 80 k-points): 22 s on 16 vCPUs (Intel Xeon).", "Together these used 8.5 vCPU-minutes."]}}